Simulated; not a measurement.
{"formula": "Mn3Si4", "space_group": "I4/mmm", "property": "magnetocrystalline anisotropy and orbital moments", "method": {"name": "r²SCAN with spin–orbit coupling, in the projected form, by second variation, summed by tetrahedra", "program": "dft", "known_error": "On 20 ferromagnetic metals in our tests, given their measured structures and orders, it had the measured easy direction for 16 and the anisotropy constant within a factor of two for 10, but another order can reverse its sign. r²SCAN has no unique form for spins that can tilt. On 60 random magnets with small cells, in the DFT code but with smearing, older PAW data and coarser k-meshes, the spin–orbit part in its multicollinear form, which we trust less, differed from the projected form's by a median of 21%, and had the other sign for 6. In the projected form, second variation came within 10% of self-consistent runs for 56 of the 58 of those that had both."}, "notes": ["The anisotropy is for 0 K, and includes the dipolar energy. We haven't tested the orbital moments against measurements.", "An element's sites are numbered as they come in the structure.", "The remaining notes are on the crystal's structure and ground state.", "r²SCAN can give a metal moments that are too large, or that the real one lacks, and can choose the wrong order."], "caution": "The crystal's structure or ground state is in some doubt; see the notes after the results.", "structure": {"cell": {"a": 2.875, "c": 18.38}, "sites": [["Mn", "2a", 0, 0, 0], ["Mn", "4e", 0, 0, 0.1504], ["Si", "4e", 0, 0, 0.2894], ["Si", "4e", 0, 0, 0.4277]], "relaxed_in": "r²SCAN", "starting_structure": "a calculated one from the Alexandria database"}, "values": {"anisotropy_constant_MJ_per_m3": 0.081, "anisotropy_energy_meV_per_magnetic_atom": 0.039, "easy_axis": "c", "direction_is_clear_of_the_k_point_error": true, "spin_magnetisation_T": 0.13, "orbital_moments_μB": {"spins along c": {"Mn1": 0.021, "Mn2": 0.005}, "spins along a": {"Mn1": 0.025, "Mn2": 0.005}}}, "ground_state": {"method": "r²SCAN", "program": "dft", "energy_above_hull_meV_per_atom": 101, "magnetic_order": "ferromagnetic", "kind_of_order_is_decided_in_this_method": false}, "notes_on_the_results": {"notes": ["Spin–orbit coupling is added to the collinear state by second variation. In r²SCAN the spin moments within atomic spheres are Mn1 0.89, Si2 −0.04 μB.", "The easy axis is c. Spins at right angles to it, along a, cost 0.0385 meV per magnetic atom more, so K = 0.081 MJ/m³, to within about 0.033 from the k-points and how they are summed.", "In meV per magnetic atom, the energy along a less that along c is made of +0.057 from spin–orbit coupling in second variation with smearing, −0.012 from removing the smearing and −0.006 from the dipolar fields between the atoms (without a sample's shape). Half the change in each element's spin–orbit energy is Mn +0.051, Si +0.004. That splits what two elements cause together equally between them, and would add up to the first part if second order were exact.", "Orbital moments are means over a site's atoms, projected on orthogonalised (Löwdin) atomic orbitals, in second variation, and positive where parallel to the atom's spin.", "The anisotropy field 2|K|/M would be 1.60 T and the hardness 2.50, but no field, magnetic hardness or energy product is given as a value where μ₀M is under 0.2 T.", "The dipolar part is summed over the spin density of the run without spin–orbit coupling. It leaves out each atom's field on itself, taking an atom to be all the points that lie nearest to it.", "In its projected form, r²SCAN sees the spin density only along the direction that is being tested, so a tilt of the spins away from that direction has no exchange field.", "The finest k-mesh has 5,400 points. The directions' energies are summed on it by tetrahedra, which have no smearing but converge more slowly with the k-mesh. The density, the spin and orbital moments and the elements' shares have a Gaussian smearing of 0.1 eV. The PAW data and the cutoff, of 528 eV, are the defaults of the DFT code.", "The remaining notes are on the crystal's structure and ground state.", "The magnetic order is undecided, since the lowest states are too close to rank with confidence."]}, "run_times": {"this_property": ["r²SCAN single point (7 atoms, 675 k-points, spin-polarised): 12 s on 4 vCPUs (Intel Xeon).", "NumPy and SciPy, dipolar sum over the spin density: 3 s on 4 vCPUs (Intel Xeon).", "r²SCAN single point with force-theorem magnetic anisotropy, continued from the converged state (7 atoms, 675 k-points, 5,400-point k-mesh for the non-self-consistent bands, spin-polarised): 71 s on 4 vCPUs (Intel Xeon).", "Together these used 5.7 vCPU-minutes."]}}